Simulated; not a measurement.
{"series": "Se in place of the X (X is the site's own atom), at the dangling bond that H131 leaves in a stack of nitrided SiO₂ on Si(110), and in stacks of the same bonding, by the channel's share of Ge", "what_changes": "the channel's share of Ge", "about": "These values are gathered from the members' own records, and the series may have further members that aren't given here. A pair of members is compared in the methods that have both. The methods disagree on it if two put it in opposite orders, each by more than any stated margin, and it's otherwise too close to tell if one is within that margin. Signs are counted likewise. A percentage is null where the mean size is within the margin. Agreement between methods doesn't show that they're right.", "quantities": [{"quantity": "the energy that passivation takes up, in eV, with atoms exchanged with their elements and the Fermi level at mid-gap in the material that each member names", "methods_and_checks": ["Plane-wave PAW DFT, with waves that fade out about a cutoff of 510 eV and end at 561, the one k-point (¼, ¼, ¼) and 0.01 eV of Gaussian smearing. The meta-GGA r²SCAN and the screened hybrid HSE06 each relaxed all the atoms, at a fixed lattice. The learned potential PET-MAD proposed the forms. Each defect is in its lowest held charge, and a group such as OH is whole unless a note says otherwise. A layer's band edges are calculated apart, in the same functional on a k-mesh, and lined up by the potential at its inner atoms. They are the bulk material's, and lack a thin layer's confinement, though a monolayer's are those of the lone sheet. A crystal's have r²SCAN's shift from spin–orbit coupling, which nothing else has, and a glass's lie in the tails of its bands. Against 10 measured activation energies of H₂'s reaction with dangling bonds and of the H's loss, with zero-point terms, HSE06 was 0.35 eV off on average (16% of their size). That missed our marks, but beat predicting no change between like cases. The others' mean misses were: HISS 0.36 eV (17%), r²SCAN 0.39 eV (18%). At the Si and Ge of a channel, its barriers counted from H₂ in the gas were on average 0.33 eV too low (21%), and its energies to free an H atom 0.48 eV too high (18%). Some of the measured barriers count from H₂ dissolved in the oxide, which could move that first error by 0.1 eV (6%) either way. Those are all in Si, SiGe, SiC or SiO₂, and no other material's, passivant's or step's energy was checked. r²SCAN's anharmonic X–H stretches were on average 2.6% from 12 measured ones, some of them on free surfaces. That failed our check, as it did no better between like cases than predicting no change. Against 10 measured levels of dangling bonds at Si and SiC under SiO₂, HSE06 was 0.58 eV off on average (28% of the gap). That failed our check, as it did no better between like cases than predicting no change. On Si its +1/0 levels were on average 0.31 eV too low (28%), and its 0/−1 levels 0.13 eV too high (12%). On SiC those of a C adatom over a second-layer C, which may not be the measured centre, were 2.01 eV too high (62%). Against 46 measured levels of main-group defects in bulk crystals, placed in the middle of such stacks' channels, HSE06 gave a value for 43, and was 0.13 eV off on average (7% of the gap). That missed our marks, but beat predicting no change between like cases. Against 24 measured levels of transition metals placed likewise, HSE06 was 0.18 eV off on average (13% of the gap). That passed our check. Against 9 measured levels in insulators, which are less surely assigned, HSE06 gave a value for 7, and was 0.54 eV off on average (8% of the insulator's calculated gap), mostly too low. That missed our marks, but beat predicting no change between like cases. Against 36 measured valence offsets at insulators, HSE06 was 0.73 eV off on average (36% of their size), mostly too low. That missed our marks, but beat predicting no change between like cases. HSE06's isotropic hyperfine couplings were a median of 22% from 9 measured ones. That missed our marks, but beat predicting no change between like cases."], "members": [{"member": "0%: a dangling bond on N, backed by two Si, with Si", "note": "At mid-gap HSE06 has the charge +1 when bare, and 0 with the passivant. Bare: In HSE06's charge +1 and 0 every held start rebonded, so that the defect left the site at which it was made, or spread into the glass. A level to a charge that stayed includes that rearrangement, which needn't be undone when the carrier returns.", "HSE06": 0.77, "HISS": 0.78, "r²SCAN": 0.96}, {"member": "25%: a dangling bond on N, backed by two Si, with Si₀.₇₅Ge₀.₂₅", "note": "Bare: In HSE06's charge +1 and 0 every held start rebonded, so that the defect left the site at which it was made, or spread into the glass. A level to a charge that stayed includes that rearrangement, which needn't be undone when the carrier returns.", "HSE06": 0.73, "HISS": 0.73, "r²SCAN": 0.92}], "agreement": {"margin": 0.05, "all methods": {"on_each_member's_sign": {"agree": 2, "disagree": 0}, "on_each_pair's_order": {"agree": 0, "disagree": 0, "too_close_to_tell": 1}}, "HISS against HSE06": {"on_each_member's_sign": {"agree": 2, "disagree": 0}, "on_each_pair's_order": {"agree": 0, "disagree": 0, "too_close_to_tell": 1}, "mean_difference": 0.005, "mean_absolute_difference_as_percent_of_the_mean_size": 0.7, "mean_absolute_difference_in_changes_between_members_as_percent_of_their_mean_size": null}, "r²SCAN against HSE06": {"on_each_member's_sign": {"agree": 2, "disagree": 0}, "on_each_pair's_order": {"agree": 0, "disagree": 0, "too_close_to_tell": 1}, "mean_difference": 0.19, "mean_absolute_difference_as_percent_of_the_mean_size": 25.3, "mean_absolute_difference_in_changes_between_members_as_percent_of_their_mean_size": null}}}]}